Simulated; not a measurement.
{"formula": "Cu2Sb2S5", "space_group": "C2/m", "property": "relaxed structure and formation energy", "method": {"name": "r²SCAN+rVV10", "program": "dft", "known_error": "On layered crystals in our tests, it missed measured formation enthalpies by 0.08 eV per atom and volumes by 1.9% on average. Its competing phases and elements may have used any of our builds. Put on one zero, their energies agreed within 0.13 meV per atom in nine of ten, but about one magnetic run in fifty ended in another state."}, "notes": ["The values with spin–orbit coupling rest on a further run, with no atom moved. All the others leave it out.", "The hull is built from a list of measured and predicted phases of these elements, in the same method. Most of those were relaxed by a learned potential and then loosely by DFT, which in a few left the potential's cell as it was.", "In our tests the cohesive energies of 22 transition metals missed by 0.4 eV per atom on average, and a compound carries its elements' errors in proportion.", "The states at the Fermi level are averaged over about 0.1 eV.", "A label such as S1 counts that element's sites, in the structure's order.", "The formation energy is relative to fcc Cu, rhombohedral Sb and orthorhombic S₈.", "Our list of phases has no other structure of this formula, so none was compared."], "structure": {"cell": {"a": 16.804, "b": 3.809, "c": 6.151, "beta": 98.48}, "sites": [["Cu", "4i", 0.128, 0, 0.8935], ["Sb", "4i", 0.4271, 0, 0.6702], ["S", "2a", 0, 0, 0], ["S", "4i", 0.1512, 0, 0.5417], ["S", "4i", 0.3315, 0, 0.9372]], "relaxed_in": "r²SCAN+rVV10", "before_relaxation": {"source": "a calculated one from the Alexandria database", "space_group": "C2/m", "cell": {"a": 18.082, "b": 3.845, "c": 6.203, "beta": 97.23}, "sites": [["Cu", "4i", 0.1198, 0, 0.8829], ["Sb", "4i", 0.4297, 0, 0.6768], ["S", "2a", 0, 0, 0], ["S", "4i", 0.1434, 0, 0.5319], ["S", "4i", 0.3414, 0, 0.952]]}}, "values": {"formation_energy_eV_per_atom": -0.212, "energy_above_hull_meV_per_atom": 103, "cohesive_energy_eV_per_atom": 3.46, "band_gap_eV": 0.0, "states_at_fermi_level_per_eV_per_atom": 0.55, "unenhanced_sommerfeld_coefficient_mJ_per_K2_per_mol_of_atoms": 1.3, "density_g_per_cm3": 4.53, "volume_Å3_per_atom": 21.63, "magnetic_order": "none", "formation_energy_with_spin_orbit_eV_per_atom": -0.207, "band_gap_with_spin_orbit_eV": 0.0, "states_at_fermi_level_with_spin_orbit_per_eV_per_atom": 0.56, "dimensions_of_bonding": 2, "is_polar": false, "nearest_neighbours_Å": {"Cu–S": 2.23, "Sb–S": 2.46}, "neighbours": {"Cu": "4 S (2 at 2.23, 1 at 2.25 and 1 at 2.34 Å) [CuS₄ tetrahedron, angles 96 to 124°]", "Sb": "5 S (1 at 2.46, 2 at 2.56 and 2 at 2.92 Å)", "S1": "2 Cu at 2.34 Å (180° apart) and 4 Sb at 2.92 Å", "S2": "1 Cu at 2.25 Å and 2 Sb at 2.56 Å", "S3": "2 Cu at 2.23 Å (117° apart) and 1 Sb at 2.46 Å"}, "shortest_distances_of_other_pairs_Å": {"Sb–Sb": 3.45, "Cu–Sb": 3.52, "Cu–Cu": 3.81}, "lowest_mixture_of_other_formulas": [{"formula": "Cu9Sb4S12", "space_group": "R3", "share_of_atoms": 0.463, "formation_energy_eV_per_atom": -0.347, "structure_is_by_analogy": true}, {"formula": "Sb2S3", "space_group": "Pnma", "share_of_atoms": 0.37, "formation_energy_eV_per_atom": -0.319, "structure_is_from": "the Materials Project"}, {"formula": "CuS2", "space_group": "Pnnm", "share_of_atoms": 0.167, "formation_energy_eV_per_atom": -0.214, "structure_is_from": "the Materials Project"}], "energy_above_that_mixture_meV_per_atom": 103}, "notes_on_the_results": {"notes": ["DFT reaches this structure both by itself and after a learned potential has taken the relaxation's first steps. No distortion of lower symmetry was looked for, except any that an order of spins or orbitals brings, so the crystal may be unstable against one.", "Through its 4 S, Cu shares edges with 2 Sb, and corners with 3 Cu (Cu–S–Cu 117 to 180°) and 4 Sb. Through its 5 S, Sb shares edges with 2 Cu and 3 Sb, and corners with 4 Cu and 2 Sb (Sb–S–Sb 180°).", "The strongest bonds, judged by their lengths, form layers, and the shortest contact between those is Cu–S at 3.39 Å.", "No lower state came from starting with parallel or opposed spins."]}, "run_times": {"relaxation_and_ground_state": ["The learned potential PET-MAD, first guess at the structure, which DFT may not use (9 atoms): 12 s on 4 vCPUs (AMD EPYC).", "r²SCAN+rVV10 single point, 5 runs (9 atoms): from 8 s (200 k-points, light settings) to 17 s (48 k-points, spin-polarised) on 4 vCPUs, summing to 61 s.", "r²SCAN+rVV10 single point, 8 runs (spin-polarised, light settings): from 5 s (9 atoms, 200 k-points) to 22 s (18 atoms, 100 k-points) on 16 vCPUs (AMD EPYC), summing to 94 s.", "r²SCAN+rVV10 relaxation, 4 runs (9 atoms): from 13 s (80 k-points, 7 steps) to 18 s (100 k-points, 13 steps) on 16 vCPUs (AMD EPYC), summing to 62 s.", "r²SCAN+rVV10 single point with band energies (9 atoms, 240 k-points, bands at 333 k-points): 11 s on 16 vCPUs (AMD EPYC).", "r²SCAN+rVV10 single point with density of states (9 atoms, 135 k-points, 1,080-point k-mesh for the density of states): 11 s on 16 vCPUs (AMD EPYC).", "r²SCAN+rVV10+SOC single point with density of states (9 atoms, 135 k-points, 1,080-point k-mesh for the density of states): 32 s on 16 vCPUs (AMD EPYC).", "Together these used 61 vCPU-minutes."]}}